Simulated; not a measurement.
{"material": "amorphous Zr₆₈P₁₉Si₈Pt₅", "nominal_atomic_percent": {"P": 19.0, "Pt": 5.0, "Si": 8.0, "Zr": 68.0}, "how_its_cells_were_made": "The learned potential PET-MAD-S 1.6 cooled 6 melts of about 100 atoms (starting temperature 2500 to 2800 K) at 28 to 31 K/ps, with its pressure corrected to DFT's, to 45% of their starting temperature, and then to 300 K in a few ps. VASP, in r²SCAN at one k-point, without spin, then relaxed each glass's atoms and volume at 0 K. So fast a quench leaves more disorder than a real glass has, and the composition may really crystallise or unmix.", "cell": "Number 1 of 6. One cell's values scatter about the glass's.", "atoms_in_the_cell": {"P": 18, "Pt": 5, "Si": 8, "Zr": 66}, "structure": {"method": "A learned potential's quench, relaxed in r²SCAN by VASP.", "cubic_cell_side_angstrom": 12.451, "positions_angstrom": {"P": [[6.1, 2.67, 11.27], [6.04, 11.08, 1.89], [9.21, 5.87, 0.54], [0.74, 11.88, 2.28], [6.56, 7.37, 3.35], [1.57, 4.08, 12.15], [5.22, 6.63, 0.24], [9.22, 12.19, 3.96], [9.64, 0.16, 11.57], [8.04, 7.7, 8.41], [6.14, 10.0, 5.72], [8.88, 4.75, 4.52], [9.52, 4.13, 10.09], [0.03, 4.42, 4.14], [3.59, 4.69, 4.4], [2.54, 8.12, 4.29], [3.53, 2.02, 1.35], [9.54, 9.59, 1.34]], "Pt": [[9.77, 2.4, 8.18], [10.8, 1.91, 1.0], [12.12, 7.13, 10.1], [0.86, 10.94, 7.46], [6.19, 11.03, 11.98]], "Si": [[2.26, 11.29, 12.35], [6.44, 10.7, 9.55], [10.06, 8.79, 5.25], [11.34, 9.46, 10.53], [1.83, 3.46, 7.68], [0.07, 6.86, 7.62], [3.92, 0.7, 5.21], [3.61, 6.12, 7.89]], "Zr": [[8.78, 0.67, 6.44], [1.51, 8.94, 11.23], [11.72, 4.44, 8.42], [1.66, 5.73, 5.83], [7.17, 2.68, 5.96], [4.39, 3.59, 6.6], [11.18, 7.84, 0.41], [8.0, 9.81, 3.64], [1.73, 9.41, 2.13], [11.26, 10.2, 3.16], [7.39, 0.52, 10.44], [1.64, 2.41, 10.12], [8.61, 2.93, 12.4], [2.92, 0.84, 7.8], [11.42, 1.06, 3.47], [1.71, 5.48, 9.78], [7.41, 8.16, 0.84], [6.48, 8.23, 10.6], [10.4, 11.79, 9.11], [1.08, 1.5, 0.51], [5.78, 12.35, 7.43], [4.81, 9.4, 3.4], [6.99, 5.02, 1.83], [10.54, 8.57, 7.97], [1.26, 11.98, 4.87], [8.64, 12.02, 1.42], [8.17, 10.33, 7.5], [2.12, 8.51, 8.14], [3.99, 0.82, 11.33], [1.92, 4.09, 2.34], [10.5, 4.36, 2.38], [4.31, 3.63, 9.46], [4.89, 2.69, 3.49], [8.82, 10.07, 11.13], [12.39, 1.28, 7.55], [11.68, 11.26, 0.14], [11.58, 4.71, 11.85], [4.17, 4.13, 12.42], [6.25, 5.75, 8.09], [0.32, 6.87, 3.0], [11.2, 1.9, 10.54], [3.52, 12.18, 2.43], [7.69, 7.66, 5.83], [10.66, 3.12, 5.61], [9.43, 6.8, 10.44], [10.94, 6.19, 5.46], [1.77, 2.56, 5.11], [6.1, 1.25, 1.1], [10.93, 11.25, 6.02], [8.93, 5.18, 7.42], [2.0, 6.6, 0.37], [0.38, 8.81, 5.51], [4.55, 7.15, 5.65], [4.19, 9.3, 0.39], [5.31, 8.79, 7.94], [3.97, 6.53, 2.63], [6.27, 5.1, 4.65], [6.95, 5.21, 11.22], [3.5, 10.42, 5.99], [0.95, 11.89, 10.0], [8.33, 2.27, 3.21], [9.32, 7.22, 3.0], [6.42, 12.33, 4.21], [7.23, 2.93, 8.9], [3.75, 10.57, 9.8], [4.03, 7.11, 10.4]]}}, "density": {"method": "The volume that VASP's r²SCAN gave after the learned potential's quench.", "known_error": "Against 31 measured amorphous metals it was 3% high on average, and its root-mean-square error in a change was 9%.", "g_per_cm3": 6.69}, "resistivity": {"method": "Calculated by the Kubo–Greenwood formula, in r²SCAN without spin, by our plane-wave PAW DFT code, at 500 eV on a shifted 3×3×3 mesh. The formula's delta function is broadened to a half-width of 0.1 eV at 1/e of its height. The conductivity is averaged over the axes. The structure is VASP's relaxed one, with no thermal motion, so the temperature enters only by the Fermi function. Spin–orbit coupling, localisation beyond the cell, and a real sample's impurities, voids and surfaces are left out.", "known_error": "It narrowly missed our bar on 93 measured amorphous metals with under 40% of Mn, Fe and Co. It was about 10% low on average, and the root-mean-square error of the logarithm was 26% (32% among films), against 53% for one constant. By a split made afterwards, the 71 that are based on transition metals give 21% against 28%, with 83% of clearly different pairs in the right order, where our bar is 85%. All ten that measure over 300 µΩ cm came out at 0.4 to 0.7 of that. Only one of the 93 held nitrogen, and none was a boride or phosphide of an early transition metal.", "cautions": ["Some of these results are doubtful; see the notes after them."], "at_300_k_microohm_cm": 203.0, "at_other_broadenings_microohm_cm": {"0.05 eV": 209.0, "0.2 eV": 196.0, "0.4 eV": 183.0}, "notes_on_the_results": {"cautions": ["In this cell, the program found no broadening at which the conductivity is level at 300 K.", "The ten checked alloys that were calculated at over 200 µΩ cm came out at 0.5 to 1.4 of their measured values, and mostly too low."]}}, "density_of_states": {"method": "Our sums over the same levels, in r²SCAN without spin, by our plane-wave PAW DFT code, each broadened by exp(−x²/s²) with s = 0.15 eV, and counting both spins.", "known_error": "It wasn't checked against measurements. A measured Sommerfeld coefficient is larger than the bare one, by the electrons' coupling to vibrations and spins.", "at_the_fermi_level_per_ev_and_atom": 0.75}, "run_times": ["r²SCAN ground state and Kubo–Greenwood sums in our DFT code (97 atoms): 226 s on 16 vCPUs (AMD EPYC)."]}